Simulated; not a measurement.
{"formula": "Sr2MoO4", "space_group": "Pbca", "property": "infrared spectrum", "method": {"name": "r²SCAN+U (U = 2.7 eV on Mo), from the harmonic vibrations at Γ and the Born charges, with those charges from Berry phases, and with the electronic permittivity in HSE06", "program": "dft", "known_error": "In our tests of r²SCAN on 200 measured infrared and Raman lines of 41 crystals, half of the frequencies were within 1.6% and nine in ten within 7%, soft ones worst, but no intensity was compared with a measurement; none of those tests was on a magnet."}, "notes": ["In our tests HSE06's electronic permittivity was 5% below the measured one in MnO, and 7 to 25% below PBEsol+U's in four oxides.", "By symmetry, the optical modes are 9Ag + 9B1g + 9B2g + 9B3g, seen in Raman spectra alone; 11B1u + 11B2u + 11B3u, seen in infrared spectra alone; and 12Au, seen in neither.", "Only a few kinds of bond are examined in naming a mode's motion, so it may also stretch others.", "The lines are at their harmonic, transverse frequencies, and a negative one is imaginary. Stability away from Γ wasn't calculated. Intensities are areas, averaged over directions and for a mole of the formula as it's written. A relative one has the largest as 100, and is null where symmetry forbids the line. Brackets give the direction of the field that is absorbed. Only the main shares of the kinetic energy are given.", "The remaining notes are on the crystal's structure and ground state.", "The crystal's structure is within 0.1 Å of space group Cmce.", "The gap in r²SCAN+U may be too narrow, but a U on Mo or W can also open a gap in a crystal that is really a metal.", "r²SCAN+U can choose the wrong magnetic order, or give one to a crystal that really has none."], "caution": "Some of these results are doubtful; see the notes after them.", "structure": {"cell": {"a": 5.646, "b": 12.471, "c": 5.756}, "sites": [["Sr", "8c", -0.0004, 0.1442, 0.4887], ["Mo", "4a", 0, 0, 0], ["O", "8c", -0.0011, 0.6621, 0.4638], ["O", "8c", 0.2452, 0.5112, 0.7448]], "relaxed_in": "r²SCAN+U (U = 2.7 eV on Mo)", "starting_structure": "a calculated one from the Alexandria database"}, "values": {"infrared_active_lines": 33, "strongest_line_cm-1": 588, "its_intensity_km_per_mol": 1435, "total_intensity_km_per_mol": 7373, "highest_polar_longitudinal_frequency_cm-1": 736, "lines": [{"frequency_cm-1": -3, "symmetry": "B3g", "relative_intensity": null, "raman_active": true, "kinetic_energy": "O 71%, Sr 29%"}, {"frequency_cm-1": 64, "symmetry": "Ag", "relative_intensity": null, "raman_active": true, "kinetic_energy": "Sr 63%, O 37%"}, {"frequency_cm-1": 67, "symmetry": "Au", "relative_intensity": null, "raman_active": false, "kinetic_energy": "Sr 50%, Mo 35%, O 16%"}, {"frequency_cm-1": 68, "symmetry": "B2u (∥ b)", "relative_intensity": 0, "raman_active": false, "kinetic_energy": "Sr 57%, Mo 30%"}, {"frequency_cm-1": 72, "symmetry": "B2g", "relative_intensity": null, "raman_active": true, "kinetic_energy": "Sr 57%, O 43%"}, {"frequency_cm-1": 73, "symmetry": "B1g", "relative_intensity": null, "raman_active": true, "kinetic_energy": "O 52%, Sr 48%"}, {"frequency_cm-1": 94, "symmetry": "Au", "relative_intensity": null, "raman_active": false, "kinetic_energy": "Sr 92%"}, {"frequency_cm-1": 94, "symmetry": "B2g", "relative_intensity": null, "raman_active": true, "kinetic_energy": "Sr 98%"}, {"frequency_cm-1": 106, "symmetry": "B1u (∥ c)", "relative_intensity": 2, "raman_active": false, "kinetic_energy": "Sr 88%"}, {"frequency_cm-1": 107, "symmetry": "B3u (∥ a)", "relative_intensity": 8, "raman_active": false, "kinetic_energy": "Sr 83%"}, {"frequency_cm-1": 114, "symmetry": "Ag", "relative_intensity": null, "raman_active": true, "kinetic_energy": "Sr 56%, O 44%"}, {"frequency_cm-1": 116, "symmetry": "Ag", "relative_intensity": null, "raman_active": true, "kinetic_energy": "O 61%, Sr 39%"}, {"frequency_cm-1": 116, "symmetry": "B3g", "relative_intensity": null, "raman_active": true, "kinetic_energy": "Sr 100%"}, {"frequency_cm-1": 122, "symmetry": "B1g", "relative_intensity": null, "raman_active": true, "kinetic_energy": "Sr 52%, O 48%"}, {"frequency_cm-1": 122, "symmetry": "B3u (∥ a)", "relative_intensity": 23, "raman_active": false, "kinetic_energy": "Sr 51%, O 31%, Mo 18%"}, {"frequency_cm-1": 123, "symmetry": "B2u (∥ b)", "relative_intensity": 0, "raman_active": false, "kinetic_energy": "Sr 53%, O 31%, Mo 16%"}, {"frequency_cm-1": 125, "symmetry": "B1g", "relative_intensity": null, "raman_active": true, "kinetic_energy": "Sr 71%, O 29%"}, {"frequency_cm-1": 128, "symmetry": "B1u (∥ c)", "relative_intensity": 0, "raman_active": false, "kinetic_energy": "Sr 86%"}, {"frequency_cm-1": 130, "symmetry": "B2u (∥ b)", "relative_intensity": 0, "raman_active": false, "kinetic_energy": "Sr 74%"}, {"frequency_cm-1": 132, "symmetry": "Au", "relative_intensity": null, "raman_active": false, "kinetic_energy": "Sr 85%"}, {"frequency_cm-1": 133, "symmetry": "B3g", "relative_intensity": null, "raman_active": true, "kinetic_energy": "Sr 71%, O 29%"}, {"frequency_cm-1": 133, "symmetry": "Ag", "relative_intensity": null, "raman_active": true, "kinetic_energy": "O 54%, Sr 46%"}, {"frequency_cm-1": 149, "symmetry": "B3u (∥ a)", "relative_intensity": 0, "raman_active": false, "kinetic_energy": "Mo 60%, O 25%"}, {"frequency_cm-1": 150, "symmetry": "B1u (∥ c)", "relative_intensity": 20, "raman_active": false, "kinetic_energy": "Sr 47%, Mo 30%, O 22%"}, {"frequency_cm-1": 150, "symmetry": "Au", "relative_intensity": null, "raman_active": false, "kinetic_energy": "Sr 52%, Mo 28%, O 21%"}, {"frequency_cm-1": 167, "symmetry": "B2g", "relative_intensity": null, "raman_active": true, "kinetic_energy": "Sr 99%"}, {"frequency_cm-1": 169, "symmetry": "B3g", "relative_intensity": null, "raman_active": true, "kinetic_energy": "Sr 100%"}, {"frequency_cm-1": 169, "symmetry": "B3u (∥ a)", "relative_intensity": 0, "raman_active": false, "kinetic_energy": "Sr 85%"}, {"frequency_cm-1": 173, "symmetry": "B1g", "relative_intensity": null, "raman_active": true, "kinetic_energy": "Sr 96%"}, {"frequency_cm-1": 179, "symmetry": "Ag", "relative_intensity": null, "raman_active": true, "kinetic_energy": "O 100%"}, {"frequency_cm-1": 186, "symmetry": "B2u (∥ b)", "relative_intensity": 13, "raman_active": false, "kinetic_energy": "Sr 47%, Mo 34%, O 19%"}, {"frequency_cm-1": 188, "symmetry": "B2g", "relative_intensity": null, "raman_active": true, "kinetic_energy": "O 60%, Sr 40%"}, {"frequency_cm-1": 194, "symmetry": "B1g", "relative_intensity": null, "raman_active": true, "kinetic_energy": "O 79%, Sr 21%"}, {"frequency_cm-1": 195, "symmetry": "Au", "relative_intensity": null, "raman_active": false, "kinetic_energy": "O 77%, Mo 22%"}, {"frequency_cm-1": 206, "symmetry": "Ag", "relative_intensity": null, "raman_active": true, "kinetic_energy": "Sr 95%"}, {"frequency_cm-1": 220, "symmetry": "B1u (∥ c)", "relative_intensity": 4, "raman_active": false, "kinetic_energy": "Mo 68%, O 21%"}, {"frequency_cm-1": 220, "symmetry": "B1g", "relative_intensity": null, "raman_active": true, "kinetic_energy": "O 93%"}, {"frequency_cm-1": 221, "symmetry": "B3u (∥ a)", "relative_intensity": 7, "raman_active": false, "kinetic_energy": "O 74%, Mo 22%"}, {"frequency_cm-1": 223, "symmetry": "Au", "relative_intensity": null, "raman_active": false, "kinetic_energy": "Mo 78%"}, {"frequency_cm-1": 224, "symmetry": "B2g", "relative_intensity": null, "raman_active": true, "kinetic_energy": "O 96%"}, {"frequency_cm-1": 230, "symmetry": "B3u (∥ a)", "relative_intensity": 3, "raman_active": false, "kinetic_energy": "O 72%, Mo 24%"}, {"frequency_cm-1": 238, "symmetry": "B1u (∥ c)", "relative_intensity": 17, "raman_active": false, "kinetic_energy": "O 68%, Mo 29%"}, {"frequency_cm-1": 243, "symmetry": "B1u (∥ c)", "relative_intensity": 4, "raman_active": false, "kinetic_energy": "O 63%, Mo 32%"}, {"frequency_cm-1": 245, "symmetry": "B3g", "relative_intensity": null, "raman_active": true, "kinetic_energy": "O 100%"}, {"frequency_cm-1": 249, "symmetry": "B2u (∥ b)", "relative_intensity": 0, "raman_active": false, "kinetic_energy": "O 76%, Mo 17%"}, {"frequency_cm-1": 261, "symmetry": "Au", "relative_intensity": null, "raman_active": false, "kinetic_energy": "O 83%"}, {"frequency_cm-1": 262, "symmetry": "B2u (∥ b)", "relative_intensity": 2, "raman_active": false, "kinetic_energy": "O 62%, Mo 38%"}, {"frequency_cm-1": 293, "symmetry": "B1u (∥ c)", "relative_intensity": 0, "raman_active": false, "kinetic_energy": "O 96%"}, {"frequency_cm-1": 294, "symmetry": "Au", "relative_intensity": null, "raman_active": false, "kinetic_energy": "O 99%"}, {"frequency_cm-1": 323, "symmetry": "B3u (∥ a)", "relative_intensity": 25, "raman_active": false, "kinetic_energy": "O 76%, Mo 23%"}, {"frequency_cm-1": 324, "symmetry": "B2u (∥ b)", "relative_intensity": 0, "raman_active": false, "kinetic_energy": "O 79%, Mo 20%"}, {"frequency_cm-1": 342, "symmetry": "Au", "relative_intensity": null, "raman_active": false, "kinetic_energy": "O 58%, Mo 40%"}, {"frequency_cm-1": 345, "symmetry": "B1u (∥ c)", "relative_intensity": 25, "raman_active": false, "kinetic_energy": "O 73%, Mo 25%"}, {"frequency_cm-1": 352, "symmetry": "B3g", "relative_intensity": null, "raman_active": true, "kinetic_energy": "O 100%"}, {"frequency_cm-1": 355, "symmetry": "B2g", "relative_intensity": null, "raman_active": true, "kinetic_energy": "O 100%"}, {"frequency_cm-1": 361, "symmetry": "Au", "relative_intensity": null, "raman_active": false, "kinetic_energy": "Mo 52%, O 45%"}, {"frequency_cm-1": 362, "symmetry": "B3u (∥ a)", "relative_intensity": 2, "raman_active": false, "kinetic_energy": "Mo 69%, O 27%"}, {"frequency_cm-1": 366, "symmetry": "Ag", "relative_intensity": null, "raman_active": true, "kinetic_energy": "O 100%"}, {"frequency_cm-1": 368, "symmetry": "B3g", "relative_intensity": null, "raman_active": true, "kinetic_energy": "O 100%"}, {"frequency_cm-1": 369, "symmetry": "B1u (∥ c)", "relative_intensity": 5, "raman_active": false, "kinetic_energy": "Mo 53%, O 42%"}, {"frequency_cm-1": 373, "symmetry": "B2g", "relative_intensity": null, "raman_active": true, "kinetic_energy": "O 99%"}, {"frequency_cm-1": 373, "symmetry": "B2u (∥ b)", "relative_intensity": 5, "raman_active": false, "kinetic_energy": "Mo 58%, O 37%"}, {"frequency_cm-1": 379, "symmetry": "B1g", "relative_intensity": null, "raman_active": true, "kinetic_energy": "O 99%"}, {"frequency_cm-1": 380, "symmetry": "B2u (∥ b)", "relative_intensity": 66, "raman_active": false, "kinetic_energy": "O 65%, Mo 34%"}, {"frequency_cm-1": 410, "symmetry": "B3u (∥ a)", "relative_intensity": 0, "raman_active": false, "kinetic_energy": "O 90%"}, {"frequency_cm-1": 471, "symmetry": "B2u (∥ b)", "relative_intensity": 80, "raman_active": false, "kinetic_energy": "O 97%", "motion": "stretches Mo–O"}, {"frequency_cm-1": 484, "symmetry": "B1u (∥ c)", "relative_intensity": 0, "raman_active": false, "kinetic_energy": "O 91%", "motion": "stretches Mo–O"}, {"frequency_cm-1": 485, "symmetry": "Au", "relative_intensity": null, "raman_active": false, "kinetic_energy": "O 91%", "motion": "stretches Mo–O"}, {"frequency_cm-1": 533, "symmetry": "B2g", "relative_intensity": null, "raman_active": true, "kinetic_energy": "O 100%", "motion": "stretches Mo–O"}, {"frequency_cm-1": 533, "symmetry": "B3g", "relative_intensity": null, "raman_active": true, "kinetic_energy": "O 100%", "motion": "stretches Mo–O"}, {"frequency_cm-1": 588, "symmetry": "B3u (∥ a)", "relative_intensity": 100, "raman_active": false, "kinetic_energy": "O 92%", "motion": "stretches Mo–O"}, {"frequency_cm-1": 589, "symmetry": "B2u (∥ b)", "relative_intensity": 0, "raman_active": false, "kinetic_energy": "O 92%", "motion": "stretches Mo–O"}, {"frequency_cm-1": 597, "symmetry": "B1u (∥ c)", "relative_intensity": 98, "raman_active": false, "kinetic_energy": "O 92%", "motion": "stretches Mo–O"}, {"frequency_cm-1": 597, "symmetry": "Au", "relative_intensity": null, "raman_active": false, "kinetic_energy": "O 92%", "motion": "stretches Mo–O"}, {"frequency_cm-1": 598, "symmetry": "Ag", "relative_intensity": null, "raman_active": true, "kinetic_energy": "O 100%", "motion": "stretches Mo–O"}, {"frequency_cm-1": 613, "symmetry": "B3u (∥ a)", "relative_intensity": 2, "raman_active": false, "kinetic_energy": "O 83%, Mo 16%", "motion": "stretches Mo–O"}, {"frequency_cm-1": 650, "symmetry": "B1g", "relative_intensity": null, "raman_active": true, "kinetic_energy": "O 96%", "motion": "stretches Mo–O"}, {"frequency_cm-1": 717, "symmetry": "Ag", "relative_intensity": null, "raman_active": true, "kinetic_energy": "O 100%", "motion": "stretches Mo–O"}, {"frequency_cm-1": 718, "symmetry": "B1g", "relative_intensity": null, "raman_active": true, "kinetic_energy": "O 100%", "motion": "stretches Mo–O"}, {"frequency_cm-1": 811, "symmetry": "B3g", "relative_intensity": null, "raman_active": true, "kinetic_energy": "O 100%", "motion": "stretches Mo–O"}, {"frequency_cm-1": 811, "symmetry": "B2g", "relative_intensity": null, "raman_active": true, "kinetic_energy": "O 100%", "motion": "stretches Mo–O"}]}, "ground_state": {"method": "r²SCAN+U", "program": "dft", "energy_above_hull_meV_per_atom": 0, "magnetic_order": "antiferromagnetic"}, "notes_on_the_results": {"notes": ["The second strongest line, at 597 cm⁻¹, is 98% as strong as the strongest, so a small error could make them change places.", "The Born charges, as means over directions and each element's atoms, are 2.52 for Sr, 5.22 for Mo and −2.56 for O. A line's dipole needn't follow from the mean Born charges, since their principal values run from 4.31 to 6.42 for Mo and from −4.94 to −1.40 for O.", "The lowest vibration at Γ, at 3i cm⁻¹, is too near zero to tell whether the crystal would distort.", "The remaining notes are on the crystal's structure and ground state.", "Against the structure on which the magnetic orders were first compared, the lowest one's relaxation strains the crystal by up to 1.9% and shifts atoms by up to 0.06 Å."]}, "run_times": {"this_property": ["r²SCAN+U finite-difference Γ-point phonons with their ground state (28 atoms, 60 k-points, spin-polarised): 64 min on 16 vCPUs (AMD EPYC).", "r²SCAN+U single point with Berry-phase polarisation, 22 runs (28 atoms, 147 k-points, spin-polarised): 3.4 to 14 min each on 16 vCPUs, summing to 2.9 h.", "HSE06 single point (28 atoms, 18 k-points, spin-polarised): 12 min on 16 vCPUs (AMD EPYC).", "HSE06 DFPT permittivity and Born charges with their ground state (28 atoms, 18 k-points, spin-polarised): 48 min on 32 vCPUs (AMD EPYC).", "Together these used 92 vCPU-hours."]}}